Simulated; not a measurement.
{"formula": "Ba2Ga3Al4Sn", "space_group": "P-4m2", "property": "orbital make-up of the electronic states", "method": {"name": "r²SCAN, with Löwdin's projections of the states", "program": "our DFT code", "known_error": "In our tests on 61 crystals, our DFT code and VASP agreed within 0.05 eV on a centre and 1 point on a share nine times in ten, but another choice of orbitals often changes a share by 10 to 60% of itself, and typically moves a centre by 0.1 eV, or by 0.3 for an early metal's d and 0.7 for a metal's p."}, "notes": ["Our DFT code projects the states on free atoms' orbitals, made orthogonal by Löwdin's method, and our own script averages over energy, so counts and shares are approximate.", "A shell's centre is the mean energy of the middle 80% of its filled states, over all its element's atoms, and its marks are the means around their 10% and 90% points. Its count includes its share of the bonds, so a formally empty shell has one too.", "Energies are from the Fermi level, and states are counted down to −17 eV. A shell may have gaps between its marks, so its centre is a mean and needn't be a level. Weight in a distant band can pull a mark far out, and the centre too.", "Densities of states are of both spins, and are converged to about 5%, except beside narrow peaks and in dips. Those at the Fermi level are averaged over about 0.1 eV, so beside a steep edge they take in its tail.", "The rest of the states lies in shells that aren't named, such as most elements' outer s, or in no orbital, as between the atoms. Most metals' empty p shells aren't projected on, so their neighbours' counts and shares take in part of that weight.", "The empty d shell of Ba is projected on for the shares, and not for the counts.", "The d shell of Ba is wide enough to take in part of the neighbours' states, so its weight at the Fermi level can be too high.", "These states are calculated without spin–orbit coupling, which would split Ba 5p and Sn 5p."], "structure": {"cell": {"a": 4.669, "c": 10.923}, "sites": [["Ba", "2g", 0, 0.5, 0.2541], ["Ga", "1a", 0, 0, 0], ["Ga", "2g", 0, 0.5, 0.626], ["Al", "1c", 0.5, 0.5, 0.5], ["Al", "1d", 0, 0, 0.5], ["Al", "2g", 0, 0.5, 0.8651], ["Sn", "1b", 0.5, 0.5, 0]], "relaxed_in": "r²SCAN", "starting_structure": "a calculated one from the Alexandria database"}, "values": {"filled_shells": {"Ba 5p": {"electrons_per_atom": 5.9, "centre_eV": -13.95, "lower_mark_eV": -14.1, "upper_mark_eV": -12.8}, "Ga 4s": {"electrons_per_atom": 1.2, "centre_eV": -6.58, "lower_mark_eV": -9.0, "upper_mark_eV": -2.6}, "Ga 4p": {"electrons_per_atom": 2.5, "centre_eV": -2.93, "lower_mark_eV": -7.2, "upper_mark_eV": -0.8}, "Al 3p": {"electrons_per_atom": 2.2, "centre_eV": -3.54, "lower_mark_eV": -8.9, "upper_mark_eV": -1.0}, "Sn 5s": {"electrons_per_atom": 1.3, "centre_eV": -7.75, "lower_mark_eV": -10.0, "upper_mark_eV": -2.5}, "Sn 5p": {"electrons_per_atom": 2.9, "centre_eV": -3.46, "lower_mark_eV": -7.4, "upper_mark_eV": -1.1}}, "states_at_the_fermi_level_per_eV_per_atom": 0.23, "mean_states_per_eV_per_atom_in_ranges_from_the_fermi_level": {"−1.5 to 0 eV": 0.33, "−0.3 to 0 eV": 0.25, "0 to 0.3 eV": 0.23, "0 to 1.5 eV": 0.44}, "shares_at_the_fermi_level_percent": {"Al 3p": 28, "Ga 4p": 25, "Ba 5d": 18, "Sn 5p": 8, "Ga 4s": 4, "Sn 5s": 4, "the rest": 13}, "states_at_the_fermi_level_per_eV_per_atom_of_its_element": {"Ba 5d": 0.2, "Ga 4s": 0.034, "Ga 4p": 0.19, "Al 3p": 0.16, "Sn 5s": 0.08, "Sn 5p": 0.19}}, "ground_state": {"method": "r²SCAN", "program": "our DFT code", "energy_above_hull_meV_per_atom": 37, "magnetic_order": "none"}, "notes_on_the_results": {"notes": ["Within 1.5 eV of the Fermi level the density of states, per eV and atom and averaged over about 0.1 eV, is highest (0.65) at +1.10 eV. Within 1.5 eV of the Fermi level it is lowest (0.21) at −0.50 eV."]}, "run_times": {"this_property": ["Our DFT code, r²SCAN single point with density of states, 2 runs (10 atoms, 256 k-points, 1,176-point k-mesh for the density of states): 22 to 31 s each on 16 vCPUs (AMD EPYC).", "Of these, the runs added for the analysis of the shells (methods run: r²SCAN) used 5.9 vCPU-minutes.", "Of these, the runs added for the analysis of the Fermi level (methods run: r²SCAN) used 8.3 vCPU-minutes.", "A calculation may also rest on runs that weren't added for it."]}}